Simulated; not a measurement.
{"formula": "Mn2RhPd9", "space_group": "P4/mmm", "property": "magnetocrystalline anisotropy and orbital moments", "method": {"name": "r²SCAN with spin–orbit coupling, in the projected form, by second variation, summed by tetrahedra", "program": "dft", "known_error": "On 20 ferromagnetic metals in our tests, given their measured structures and orders, it had the measured easy direction for 16 and the anisotropy constant within a factor of two for 10, but another order can reverse its sign. r²SCAN has no unique form for spins that can tilt. On 60 random magnets with small cells, in the DFT code but with smearing, older PAW data and coarser k-meshes, the spin–orbit part in its multicollinear form, which we trust less, differed from the projected form's by a median of 21%, and had the other sign for 6. In the projected form, second variation came within 10% of self-consistent runs for 56 of the 58 of those that had both."}, "notes": ["The anisotropy field is 2K/M, the magnetic hardness is √(K/μ₀M²), and the bound on the energy product is for a coercivity as large as that field.", "The anisotropy is for 0 K, and includes the dipolar energy. We haven't tested the orbital moments against measurements.", "An element's sites are numbered as they come in the structure.", "The remaining notes are on the crystal's structure and ground state.", "r²SCAN can give a metal moments that are too large, or that the real one lacks, and can choose the wrong order."], "caution": "The crystal's structure or ground state is in some doubt; see the notes after the results.", "values": {"anisotropy_constant_MJ_per_m3": 0.31, "anisotropy_energy_meV_per_magnetic_atom": 0.17, "easy_axis": "c", "direction_is_clear_of_the_k_point_error": true, "anisotropy_field_T": 0.95, "magnetic_hardness_parameter": 0.76, "bound_on_the_energy_product_kJ_per_m3": 134, "spin_magnetisation_T": 0.82, "orbital_moments_μB": {"spins along c": {"Mn": 0.013, "Rh": 0.115, "Pd1": 0.043, "Pd2": 0.02, "Pd3": 0.022, "Pd4": 0.041}, "spins along a": {"Mn": 0.014, "Rh": 0.141, "Pd1": 0.047, "Pd2": 0.021, "Pd3": 0.026, "Pd4": 0.035}}}, "structure": {"cell": {"a": 3.889, "c": 11.761}, "sites": [["Mn", "2g", 0, 0, 0.3354], ["Rh", "1a", 0, 0, 0], ["Pd", "1c", 0.5, 0.5, 0], ["Pd", "2e", 0, 0.5, 0.5], ["Pd", "2h", 0.5, 0.5, 0.3329], ["Pd", "4i", 0, 0.5, 0.1662]], "relaxed_in": "r²SCAN", "starting_structure": "a calculated one from the Alexandria database"}, "ground_state": {"method": "r²SCAN", "program": "dft", "energy_above_hull_meV_per_atom": 38, "magnetic_order": "ferromagnetic"}, "notes_on_the_results": {"notes": ["Spin–orbit coupling is added to the collinear state by second variation. In r²SCAN the spin moments within atomic spheres are Mn 4.19, Rh 1.21, Pd1 0.37, Pd2 0.27, Pd3 0.30, Pd4 0.37 μB. The magnetic atoms are taken to be those of Mn.", "The easy axis is c. Spins at right angles to it, along a, cost 0.171 meV per magnetic atom more, so K = 0.309 MJ/m³, to within about 0.049 from the k-points and how they are summed.", "In meV per magnetic atom, the energy along a less that along c is made of +0.144 from spin–orbit coupling in second variation with smearing, +0.044 from removing the smearing and −0.017 from the dipolar fields between the atoms (without a sample's shape). Half the change in each element's spin–orbit energy is Mn −0.013, Rh −0.093, Pd +0.183. That splits what two elements cause together equally between them, and would add up to the first part if second order were exact. Here the shares add up to +0.077, which is far from it, so they are at best a rough guide to which element causes the anisotropy.", "Orbital moments are means over a site's atoms, projected on orthogonalised (Löwdin) atomic orbitals, in second variation, and positive where parallel to the atom's spin.", "The dipolar part is summed over the spin density of the run without spin–orbit coupling. It leaves out each atom's field on itself, taking an atom to be all the points that lie nearest to it.", "In its projected form, r²SCAN sees the spin density only along the direction that is being tested, so a tilt of the spins away from that direction has no exchange field.", "The finest k-mesh has 5,400 points. The directions' energies are summed on it by tetrahedra, which have no smearing but converge more slowly with the k-mesh. The density, the spin and orbital moments and the elements' shares have a Gaussian smearing of 0.1 eV. The PAW data and the cutoff, of 528 eV, are the defaults of the DFT code.", "The remaining notes are on the crystal's structure and ground state.", "The ground state leaves out spin–orbit coupling, which is strong on Rh, and can change or remove the moments, and with them the order and any gap."]}, "run_times": {"this_property": ["r²SCAN single point (12 atoms, 200 k-points, spin-polarised): 35 s on 4 vCPUs (Intel Xeon).", "NumPy and SciPy, dipolar sum over the spin density: 9 s on 4 vCPUs (Intel Xeon).", "r²SCAN single point with force-theorem magnetic anisotropy, continued from the converged state, 2 runs (12 atoms, 200 k-points, spin-polarised): 4.8 min (1,600-point k-mesh for the non-self-consistent bands) and 9.0 min (5,400-point k-mesh for the non-self-consistent bands) on 4 vCPUs (Intel Xeon).", "Together these used 58 vCPU-minutes."]}}